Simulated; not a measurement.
{"formula": "In2SnSe", "space_group": "I-42d", "property": "electric field gradients and quadrupole couplings", "method": {"name": "r²SCAN+rVV10", "program": "dft", "known_error": "In our tests on 74 crystals, 83 quadrupole couplings of various elements lay typically 10% from the measured ones, and within 25% four times in five, though small ones can be far off."}, "notes": ["The gradients are for atoms at rest. Vzz is the tensor's principal value of largest size. A coupling is the size of eQVzz/h, for the isotope's tabulated quadrupole moment Q (Stone, IAEA, INDC(NDS)-0833, 2021).", "Spin–orbit coupling is left out, which can move the gradients at and beside In and Sn. In our tests it moved some heavy elements' by next to nothing, and Bi's in Bi₂Se₃ by over half."], "caution": "Some of these results are doubtful; see the notes after them.", "structure": {"cell": {"a": 6.34, "c": 12.959}, "sites": [["In", "8d", 0.2526, 0.25, 0.125], ["Sn", "4a", 0, 0, 0], ["Se", "4b", 0, 0, 0.5]], "relaxed_in": "r²SCAN+rVV10", "starting_structure": "a calculated one from the Alexandria database"}, "values": {"sites": {"In": {"Vzz_1e21_V_per_m2": -20.4, "asymmetry": 0.37, "Vzz_axis": "at 89° to its shortest bond (to Se)", "isotope": "115In", "quadrupole_coupling_size_MHz": 381, "highest_NQR_line_MHz": 62.8}, "Sn": {"Vzz_1e21_V_per_m2": -0.8, "asymmetry": 0.0}, "Se": {"Vzz_1e21_V_per_m2": 3.27, "asymmetry": 0.0}}}, "ground_state": {"method": "r²SCAN+rVV10", "program": "dft", "energy_above_hull_meV_per_atom": 54, "magnetic_order": "none"}, "notes_on_the_results": {"notes": ["By Löwdin's projections, In's p orbital along the axis of Vzz holds 0.72 electrons, and the two across it 0.47 each on average. These counts move charge from anions to cations, so they compare only between sites with like neighbours, and to about 0.03 electron. In our tests such counts followed large changes of a gradient, but not always those of about 10%.", "At Sn and Se, a coarser mesh of k-points may change the gradient by up to a quarter, or by 0.04 × 10²¹ V/m² where it is small.", "The remaining notes are on the crystal's structure and ground state.", "The ground state's bands, in r²SCAN+rVV10, touch or overlap only slightly, and that functional can close a real gap."]}, "run_times": {"this_property": ["r²SCAN+rVV10 single point with electric field gradients, 2 runs (8 atoms): 14 s (800 k-points) and 21 s (1,600 k-points) on 16 vCPUs (AMD EPYC).", "r²SCAN+rVV10 single point (8 atoms, 392 k-points): 93 s on 4 vCPUs (Intel Xeon).", "Together these used 16 vCPU-minutes."]}}